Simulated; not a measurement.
{"formula": "TbGa6", "space_group": "P4/nbm", "property": "plasma frequency and Fermi velocity", "method": {"name": "r²SCAN", "program": "Our DFT code and BoltzTraP2 26.3.1", "known_error": "In our tests on 28 metals, its plasma frequencies missed the measured ones by 13% in the median and were mostly too high, most of all in the magnets Fe and FeSn, at 1.7 and 2.6 times the measured."}, "notes": ["BoltzTraP2 interpolated the bands from 3536 irreducible k-points. The sums over the Fermi surface are at 300 K, without spin–orbit coupling. The plasma frequency is Drude's, unscreened. All electrons are taken to have one mean free path λ, which isn't calculated. Correlations that make electrons heavier are left out.", "The remaining notes are on the crystal's structure and ground state.", "Tb is calculated as trivalent, with its 4f electrons held in the core, so their moment and levels are left out. Its PAW file is pslibrary's, regenerated with an added f projector that was set by agreement with VASP."], "structure": {"origin_choice": 2, "cell": {"a": 5.93, "c": 7.512}, "sites": [["Tb", "2c", 0.75, 0.25, 0], ["Ga", "4g", 0.25, 0.25, 0.1611], ["Ga", "8m", 0.0614, 0.9386, 0.349]], "relaxed_in": "r²SCAN", "starting_structure": "a calculated one from the Materials Project"}, "values": {"plasma_frequency_eV": 4.54, "rms_fermi_velocity_1e5_m_per_s": 10.8, "resistivity_times_mean_free_path_1e-16_ohm_m2": 27.2, "lowest_plasma_frequency_eV": 2.79, "highest_plasma_frequency_eV": 5.2, "resistivity_times_mean_free_path_along_best_axis_1e-16_ohm_m2": 21.4, "resistivity_times_mean_free_path_along_worst_axis_1e-16_ohm_m2": 59.4}, "ground_state": {"method": "r²SCAN", "program": "our DFT code", "energy_above_hull_meV_per_atom": 0, "magnetic_order_without_4f_moments": "none"}, "notes_on_the_results": {"notes": ["The plasma frequency is 5.20 eV in the ab plane and 2.79 along c, with a root mean square of 4.54. On their own k-mesh, these sums have 0.13 states per eV and atom at the Fermi level.", "The resistivity times λ is 21.4 × 10⁻¹⁶ Ω m² in the ab plane and 59.4 along c, with a harmonic mean of 27.2."]}, "run_times": {"this_property": ["Our DFT code, r²SCAN single point with band energies, 12 runs (14 atoms, 192 k-points): from 10 s (bands at 39 k-points) to 83 s (bands at 1,768 k-points) on 16 vCPUs (AMD EPYC), summing to 7.5 min.", "BoltzTraP2, band interpolation and Boltzmann transport, 5 runs (14 atoms, 8 bands): from 12 s (39 irreducible k-points) to 32 s (1,296 irreducible k-points) on 4 vCPUs, summing to 95 s.", "BoltzTraP2, band interpolation and Boltzmann transport (14 atoms, 8 bands, 3,536 irreducible k-points): 94 s on 32 vCPUs (AMD EPYC).", "Together these used 2.9 vCPU-hours."]}}